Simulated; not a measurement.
{"formula": "VO2", "space_group": "C2/m", "property": "magnetocrystalline anisotropy and orbital moments", "method": {"name": "r²SCAN with spin–orbit coupling, by second variation with a local stand-in for r²SCAN's exchange–correlation kernel in the spins' response", "program": "dft", "known_error": "On insulators with first-row d³ or high-spin d⁵ ions in our tests, it missed the measured anisotropy by up to 0.35 meV per magnetic atom."}, "notes": ["The finest k-mesh has 1,568 points, with 118 empty bands and a smearing of 0.1 eV.", "An element's sites are numbered as they come in the structure.", "The remaining notes are on the crystal's structure and ground state.", "A crystal with this formula and space group has been made, but this one began from another, predicted structure, and needn't have the same arrangement of atoms.", "r²SCAN+U can choose the wrong magnetic order, or give one to a crystal that really has none.", "A U can give moments to a compound with one d electron that really has none, as it does the metal SrVO₃, and VO₂, whose ions really pair."], "caution": "Some of these results are doubtful; see the notes after them.", "structure": {"cell": {"a": 8.987, "b": 8.183, "c": 5.556, "beta": 93.97}, "sites": [["V", "2a", 0, 0, 0], ["V", "2d", 0, 0.5, 0.5], ["V", "8j", 0.2363, 0.1865, 0.2478], ["O", "4i", 0.1134, 0, 0.3063], ["O", "4i", 0.3839, 0, 0.2159], ["O", "8j", 0.1412, 0.1681, 0.9363], ["O", "8j", 0.1409, 0.3299, 0.4118]], "relaxed_in": "r²SCAN+U (U = 1 eV on V)", "starting_structure": "a calculated one from the Alexandria database"}, "values": {"anisotropy_constant_MJ_per_m3": null}, "ground_state": {"method": "r²SCAN+U", "program": "dft", "energy_above_hull_meV_per_atom": 74, "magnetic_order": "ferromagnetic"}, "notes_on_the_results": {"notes": ["None of the figures below is given as a value, since r²SCAN loses the gap that the crystal has in its ground state.", "Spin–orbit coupling is added to the collinear state by second variation. In r²SCAN the spin moments within atomic spheres are V1 0.90, V2 0.81, V3 0.78, O2 −0.08, O3 −0.04, O4 −0.07 μB. This calculation leaves out the U, so its moments and gap differ from the ground state's. The net spin moment gives μ₀M = 0.34 T.", "The easiest direction comes out as [0.47 0 1]. Spins along b cost 0.0087 meV per magnetic atom more, and along [−0.86 0 1], the hardest, 0.0199. The barrier between the first two is K = 0.041 MJ/m³, to within about 0.009 from the k-points and their smearing.", "Orbital moments within atomic spheres, in second variation, with the spins along [0.47 0 1] and then along b, and positive where parallel to the atom's spin: V1 −0.030 and −0.013; V2 −0.031 and −0.017; V3 −0.016 and −0.019 μB.", "The remaining notes are on the crystal's structure and ground state.", "The crystal lies 74 meV per atom above another structure of this formula, one from our own calculations in space group P2_1/c.", "Another structure of this formula, a measured one (COD 3000344) in space group P2_1/c, lies 66 meV per atom below the crystal."]}, "run_times": {"this_property": ["r²SCAN single point with force-theorem magnetic anisotropy, 3 runs (18 atoms, spin-polarised): from 51 s (80 k-points) to 3.7 min (196 k-points, 1,568-point k-mesh for the non-self-consistent bands) on 16 vCPUs (AMD EPYC), summing to 5.8 min.", "pymatgen, Ewald sums of magnetic dipoles: 1 s on 4 vCPUs (Intel Xeon).", "Together these used 94 vCPU-minutes."]}}